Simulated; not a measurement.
{"formula": "CsKNpS3", "space_group": "C2/c", "property": "refractive index and optical absorption", "method": {"name": "r²SCAN+rVV10 by independent particles, moved to HSE06's gap, without excitons, local fields, phonons or spin–orbit coupling", "program": "dft", "known_error": "We have no test on magnets, and in our tests on 54 other crystals with direct gaps over 1.2 eV, it missed the refractive index measured below the gap by 3% on average."}, "notes": ["Spin–orbit coupling, which is left out, splits a partly filled f shell, and may change the gap and this spectrum markedly.", "The onsets share the error of HSE06's gap. We have no test on such magnets, and in our tests on four magnetic dioxides of actinides HSE06 missed the measured gap by 0.3 eV on average.", "Coordinates of k are in the reciprocal axes of the conventional cell.", "The remaining notes are on the crystal's structure and ground state.", "A partly filled 5f shell has several states in r²SCAN, and a calculation can end in one that is up to 0.1 eV per atom above the lowest, with another gap and another ranking of the magnetic orders.", "The ground state's moments on neptunium are the spins alone, without the orbital moments that spin–orbit coupling brings. The real moments on neptunium, and their order, may be quite different, or they may vanish.", "r²SCAN puts the filled 5f levels of neptunium too high and the empty ones too low, so the real gap may be much wider than r²SCAN's.", "r²SCAN+rVV10 can choose the wrong magnetic order, or give one to a crystal that really has none."], "caution": "Some of these results are doubtful; see the notes after them.", "values": {"refractive_index_at_long_wavelengths": 2.05, "electronic_permittivity": 4.19, "refractive_index_at_589_nm": 2.26, "refractive_index_at_589_nm_by_polarisation": {"nearly perpendicular to the bc plane": 1.97, "along b": 2.19, "at 7° from c": 2.56}, "birefringence_at_long_wavelengths": 0.281, "birefringence_at_589_nm": 0.593, "abbe_number": null, "onset_of_direct_absorption_at_1_per_μm_eV": 2.36, "onset_above_band_gap_eV": 0.16, "onset_of_direct_absorption_at_10_per_μm_eV": 2.45, "direct_absorption_at_589_nm_per_μm": 0, "efficiency_of_an_ideal_solar_cell_0.5_μm_thick_by_direct_absorption_percent": 14.4}, "structure": {"cell": {"a": 7.491, "b": 15.231, "c": 7.275, "beta": 102.09}, "sites": [["Cs", "4e", 0, 0.2529, 0.25], ["K", "4e", 0, 0.581, 0.25], ["Np", "4e", 0, 0.9453, 0.25], ["S", "4e", 0, 0.78, 0.25], ["S", "8f", 0.2194, 0.0438, 0.5052]], "relaxed_in": "r²SCAN+rVV10", "starting_structure": "a calculated one from the Alexandria database"}, "ground_state": {"method": "r²SCAN+rVV10", "program": "dft", "energy_above_hull_meV_per_atom": 96, "magnetic_order": "ferromagnetic", "kind_of_order_is_decided_in_this_method": false}, "notes_on_the_results": {"notes": ["Every transition is moved up by 1.34 eV, which makes the least direct gap 2.24 eV, as in HSE06. The band gap in HSE06 is 2.20 eV, and without phonons nothing is absorbed between the two.", "The transition across r²SCAN+rVV10's least direct gap, at a point near k = (0.61, 0, −0.29), is forbidden or nearly so: its Kane energy 2|p|²/m is under 0.01 eV. No transition at that point up to 3.0 eV higher has a mean Kane energy of 1 eV.", "Some polarisation reaches 1 per μm at 2.35 eV, and each has done so by 2.52 eV. But they don't all reach it at once until 2.71 eV.", "Up to 9 eV, the mean ε₂, smoothed by 0.1 eV, has peaks of 2.2 at 2.6 eV, 2.6 at 4.6 eV, 3.3 at 5.4 eV and 4.3 at 8.3 eV.", "The mean index doesn't rise from 656 nm to 486, where it is 2.18 and 1.94, so it has no Abbe number.", "Sunlight (AM1.5G) offers 10.5 mA/cm² above the band gap of 2.20 eV, of which a film 500 nm thick on a mirror, with no reflection at its front, absorbs 8.3. With only the radiative loss of a perfect absorber with that gap, a film's efficiency would be 14.4%. That is as uncertain as the absorption near the edge.", "The shift exceeds the gap that it corrects, so the strength of the absorption near the edge is uncertain. Where that absorption is strong, the index is uncertain too, even at long wavelengths. In a magnet one shift for all transitions is crude, and those within an ion's own shell, which colour many such crystals, are missing. With Np, spin–orbit coupling could lower the edge by anything from almost nothing to about 1.2 eV, and no value from this spectrum is corrected for that. If p, d or f levels of Np form a band edge, spin–orbit coupling mixes them, which can brighten a weak or forbidden transition, though not one that parity forbids, and can shrink the spread between polarisations. r²SCAN+rVV10 misplaces the f levels of Np, so the transitions from or to them are unreliable.", "The remaining notes are on the crystal's structure and ground state.", "The magnetic order is undecided, since the lowest states are too close to rank with confidence.", "The gap depends on the order: in r²SCAN+rVV10 and on the same k-points, another state, with opposed spins and no net moment, has a gap that is 0.05 eV wider."]}, "run_times": {"this_property": ["HSE06 single point with band energies, 2 runs (12 atoms, 3×3×3 k-mesh, bands at 8 k-points, spin-polarised): 8.1 to 9.5 min each on 16 vCPUs.", "PBEsol+U single point, 2 runs (12 atoms, 6 k-points, spin-polarised): 12 to 33 s each on 4 vCPUs (Intel Xeon).", "PBEsol+U search for the lowest filling of the orbitals (12 atoms, 6 k-points, spin-polarised, light settings): 73 s on 4 vCPUs (Intel Xeon).", "r²SCAN+rVV10 single point with independent-particle optics, 2 runs (12 atoms, 120 k-points, spin-polarised): 84 s (1 k-point for the optics, 45 empty bands) and 11 min (94 empty bands, k·p interpolation between the k-points) on 16 vCPUs (Intel Xeon).", "Together these used 8.1 vCPU-hours."]}}